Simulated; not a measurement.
{"film": "Cu", "face": "Cu(111)", "precursor": "Cu(P(CH3)3)Cp", "co_reactants": ["chd"], "abbreviations": {"chd": "1,3-cyclohexadiene, C6H8", "CpH": "cyclopentadiene, C5H6", "Cp": "cyclopentadienyl, C5H5", "C6H6": "benzene, C6H6"}, "about": "A calculated cycle of thermal atomic layer deposition (ALD), in growth on one face of the film itself, so it says nothing of nucleation on another material. Its values are calculated, and use a measurement only where they say so. The precursor and the process may never have been tried, and volatility wasn't calculated. * marks an adsorbed species, (g) a gas and (s) a solid. Formulas show which atoms are joined, and no multiple bonds.", "caveat": "In rev-vdW-DF2's tests of this slab with Cl, CO and an adatom, a finer k-mesh than the energies' moved an energy of adsorption by up to 0.02 eV (1.4%), a wider cell (where the site was the same) by 0.03 eV (2.2%), and more held layers by 0.04 eV (3.0%), where the percentages are of those energies' mean size.", "series": ["Thermal ALD on Cu(111) with chd, in which the metal's precursor changes", "Thermal ALD on Cu(111) from Cu(P(CH3)3)Cp, in which the co-reactant changes", "Thermal ALD from Cu(P(CH3)3)Cp and chd, in which the film or its face changes"], "conditions": "Cu(P(CH3)3)Cp at 10 Pa for 2 s, then chd at 100 Pa for 10 s, each followed by 5 s in vacuum.", "method": {"slab": "The slab was cut from the crystal at rev-vdW-DF2's lattice (a = 3.608 Å), and is 6.2 Å thick, with its lowest 50% of atoms held.", "dft": "Plane-wave PAW DFT in our DFT code. Each adsorbed fragment and each step was calculated alone on a slab about 11 to 14 Å wide. Learned potentials proposed poses and paths, and rev-vdW-DF2 gave the structures and the adsorbates' harmonic vibrations. r²SCAN+rVV10, optB88-vdW and RPBE are single points on those. optB88-vdW is close kin to rev-vdW-DF2, so their agreement shows little. RPBE has no dispersion, and can leave a molecule unbound on those structures, which acts as a false barrier to its landing, so its kinetics means little for bulky precursors.", "network": "The steps were listed by rule: the loss of each ligand, the scissions of small fragments, chosen transfers of H and of ligands, and the ways to volatile products. A step outside that list may be faster. A metal complex or silane that any of our cycles doses is taken only in the pose in which it lands, even where a step makes it on the face. Some have a form that is lower by 0.2 to about 2 eV, so such a step can be far too slow. A larger ligand breaks down only by the one or two routes that a rough search with the learned potential PET-MAD found easiest, and takes H in one order. That choice matters: for one Ru precursor, adding other cycles' carbon fragments cut the growth 7 to 600 times, and the precursor's own deposition thousands of times.", "rates": "Harmonic transition-state theory, on the adsorbates' own modes less a saddle's lowest, with those under 50 cm⁻¹ raised to that, and ideal gases with their full entropy. There's no tunnelling, and equivalent paths count once. Diffusion and a molecule's landing in its adsorbed state are assumed to have no barrier. An atom joins or leaves a solid, with no barrier, as a bare adatom. On a flat face a lone one usually lies well above the solid, so the last ligand may leave more easily at a real step or island. A metal atom can also do so with one of the face's O, as at a kink, and in a further run with one halogen. Either can give etching, which may or may not be real. Where DFT's layers of a compound film's own elements, or of Al or Zn, gather into islands, atoms also pass straight between those and the solids, which can speed etching as well as growth, though a step's values are a lone adatom's. Other atoms first have to leave theirs.", "simulation": "Our own mean-field rate equations, with 15 sites a nm² and nothing fitted to measurements, ran from the clean face for up to 100 cycles. Residues can go on building up for thousands, so even a growth that isn't marked as still changing may later fall, or stop. By-products never return, one with a metal, Si or B but no C or H leaves no faster than its vapour pressure in that functional allows (where it isn't also a reactant, and the calculated solids and 100 Pa of O2 can make it up; RPBE's is often many powers of ten above the others', and can give false etching), and the face keeps its structure. In a cycle, residues stay on top and block the face, and a solid that their chemical potentials favour is only noted. The precursor was also run by itself, on the steps that all its cycles on this face share, and once more with its metal's carbides, nitrides, oxides and phosphides free to grow and one atomic layer of the film within reach. Any carbon of its own can also become graphite, with no barrier, in a third such run, and in no other. In those three its own O, and its N except on a nitride, are crowded as its other fragments are. No other solid has a surface of its own, so the model can miss the growth of an oxide that ends a real window. The cycles ended sooner only where they repeated exactly, or were very slow to integrate. Any others are marked as still changing if their deposit varied by over 5% plus 0.005 atoms a nm² in the last 30, unless they swing. A swing's mean can depend on the time steps. Bare foreign adatoms that are under 1e-20 a site name no solid, unless the face also holds islands of them, or bare carbon chains.", "crowding": "A fragment's binding weakens as in DFT's layers of it, or of one with the same two or more atoms other than H, and steeply beyond the densest, which a small cell can make too sharp for a large ligand. Any other, and NH3, is raised by the layer's spreading pressure times its van der Waals footprint, and if it's volatile by at most its binding. Any attraction in DFT's layers is left out, unless single atoms gather into islands. A gas with a calculated vapour pressure counts as volatile above 1e-4 Pa, a sharp switch that can itself start or stop the growth. Only this cycle's own layers lend their curves, so another cycle on this face may crowd the same fragment differently. A molecule that may lie on top of the layer takes almost no room, so one that evaporates slowly can pile up past a layer. A metal complex's saddle is raised as its reactants are, and any other by the mean of its two sides. There are no hydrogen bonds between unlike species, so NH3 and H2O are hindered too much. In 5678 of our rev-vdW-DF2 calculations of a fragment or a saddle in a layer of another, made after this rule was chosen, the mean rise was 0.52 eV, and 0.80 eV by this rule, whose mean error was 0.50 eV (77% of the rises' mean size). 40% of those layers were of O, CO, Cl or F, and 75% on pure metals. A full layer can jam, since a step's products need their whole size in it, which can give a false lack of growth. Growth can be very sensitive to those sizes: making one residue 7% smaller cut one cycle's a hundredfold, and giving fragments that differ only in H their own sizes, in place of one, moved some onsets by over 200 K, in several functionals alike. The model also assumes that H crowds only H, that bare metal atoms crowd only each other, that a co-reactant's own O, N, halogen, Si, B, Al or Zn species crowd only each other (but for O beside a halide or oxide precursor), and that all the rest crowd each other. In DFT's layers those groups do crowd each other. The assumption stands in for a real layer's defects and for reactions on top of it, so the groups' amounts can add up to more than a real face holds. One further run has a single group. Where a layer was calculated in two cells, and its lone fragment binds more strongly in the wider one than in the narrower, that gain is left out, as is any smaller repulsion."}, "checks_against_measurements": ["This model missed our pass mark against published processes (70% of each outcome right, and temperatures within 50 K, better than guessing their median and 75% in order). So did an earlier version, whose cases guided its changes. It ran at its own doses, on flat faces, and is fitted to no case, but wasn't built blind to any. Growth counted, self-limited or not, at any temperature that the paper tried, unless one foreign solid stayed favoured. The figures are rev-vdW-DF2's. Its new cases are too few for a pass. Of 6 processes that grew the metal, it grew it in 3, but all of those are just old cases with one more dose. In 6 that grew an oxide or a nitride, it grew no metal, but nothing else either. For 7 precursors, its temperatures of decomposition were a mean 219 K from the published ones (42% of the absolute temperature; +162 K with its sign), or 120 K (23%; +40 K) if their carbon can become graphite, against 85 K for guessing their median. Many of the published ones are only upper bounds, and one is disputed. On the old cases, which are no test of the changes, it grew the metal in 19 of the 24 that did (RPBE in 4, and rev-vdW-DF2 in 2 if every adsorbate crowds every other), and wrongly in 3 of the 11 that didn't. It was off by 78 K (16%; +58 K) in 18 lowest reported temperatures of growth, against 47 K for guessing, and by 267 K (50%; +255 K) in 8 of decomposition, or 126 K (24%; +37 K) with graphite, against 86 K. Temperatures outside 50 to 650 °C count as those ends, and without graphite 9 of the 15 precursors didn't decompose below 650 °C. Most of the processes that grew the metal burn the ligands of Ru, Rh or Ir, and none confirms the model's growth from a chloride, or of a silicide or an aluminide.", "The model also missed our pass mark on published processes for Co, Cu, Ni, Pt, W and four nitrides, with no silicide or aluminide among them. They were listed beforehand, but the model was then changed after runs on closely related cycles, and a few weren't calculated. In rev-vdW-DF2 it grew the metal in 13 of 15 that did (7 if every adsorbate crowds every other, and 4 in RPBE), though two of those were only a Cu precursor's own decomposition. The count stayed at 13 until more of nitrogen's steps were added, which made it 14, but that came after these results had been seen, so the gain is no test. It grew the metal in just 2 of 12 more that had been set aside as poorer tests. It grew a conducting nitride in 2 of 10 that did, and only from 450 °C. Of 28 that gave an oxide, another nitride or nothing, it wrongly grew the conductor in 11 (4 with that crowding), and nothing in 14. With O₂ or O₃ as the only co-reactant, all 12 processes of Co, Cu, Ni and W really gave oxides, but it gave the metal in 7. It was off by a mean 122 K (23% of the absolute temperature; +89 K with its sign) in 11 lowest reported temperatures of growth, most of all on the nitrides, against 79 K for guessing their median. In 11 temperatures of decomposition, many only bounds and none on Cu or Ni, it was off by 264 K (51%; +264 K), or 135 K (26%; +84 K) with graphite, against 66 K. Those figures count as 650 °C the 2 that didn't grow below that, and the 7 that didn't decompose (1 with graphite).", "Against the tabulated enthalpies of 26 whole reactions of 12 precursors (halides, carbonyls and RuO₄), for each molecule of precursor, the mean absolute error was 1.57 eV (47% of the mean size) in rev-vdW-DF2, 1.59 (47%) in r²SCAN+rVV10, 1.94 (57%) in optB88-vdW and 1.76 (52%) in RPBE. Every one was too far uphill in every method, so the methods' spread doesn't show this error. VASP repeated three of them in all but RPBE, and was a further 0.05 to 0.36 eV uphill (2% to 13% of the error). In rev-vdW-DF2, 93 differences between them of over 0.3 eV (5.1 on average) were 15% off, and 95% had the right sign. So rev-vdW-DF2 missed our pass mark (0.5 eV and 15%). For 3 that burn two precursors' ligands, the mean absolute error was 5.53 eV (8.9% of the mean size) in rev-vdW-DF2, 4.46 (7.1%) in r²SCAN+rVV10, 5.67 (9.1%) in optB88-vdW and 4.88 (7.8%) in RPBE. So rev-vdW-DF2 missed our pass mark (the same).", "Against 15 barriers of small molecules on Ru, Rh, Ir and NiAl, derived from measurements (three are those of functionals that match molecular beams, one of them RPBE), the mean absolute error was 0.41 eV (46% of the mean size) in rev-vdW-DF2, 0.50 (55%) in r²SCAN+rVV10, 0.35 (39%) in optB88-vdW and 0.16 (18%) in RPBE. On average rev-vdW-DF2 put the 7 from the gas 0.56 eV (77%) too low, the 5 splittings on the surface 0.29 eV (31%) too low and the 3 recombinations 0.28 eV (22%) too high. In rev-vdW-DF2, 29 differences between them of over 0.2 eV (0.87 on average) were 58% off, and 86% had the right sign. So rev-vdW-DF2 missed our pass mark (0.2 eV and 25%, with differences under 50% off and 85% right in sign). RPBE met it. Trends between faces are barely tested. No measured case had a halogen, a precursor or a large ligand, or was on Mo or a silicide.", "Against 9 binding energies of H, O and small molecules on Ru, Rh and Ir, derived from measurements, the mean absolute error was 0.33 eV (29% of the mean size) in rev-vdW-DF2, 0.49 (43%) in r²SCAN+rVV10, 0.33 (29%) in optB88-vdW and 0.29 (25%) in RPBE. In rev-vdW-DF2, all of them were too strong. RPBE's error is mostly that of NH₃ and two alkanes, which it binds too weakly or not at all. In rev-vdW-DF2, 7 differences between them of over 0.2 eV (0.61 on average) were 25% off, and 100% had the right sign. So rev-vdW-DF2 missed our pass mark (0.2 eV and 25%, with differences under 50% off and 85% right in sign). Trends between faces are barely tested. No measured case had a halogen, a precursor or a large ligand, or was on Mo or a compound."], "this_network": {"fragments": 72, "steps": {"with a saddle": 88, "with no saddle on their lowest proposed path": 1, "with an estimated top": 3}, "layers": 10}, "how_steps_are_given": "Each functional's list is the reaction energy and the barrier (electronic, in eV), and log10 of the rate constant per second at 200, 300 and 400 °C. All are for the bare face, and count from reactants that lie apart, so crowding changes them. A rate is the constant times each reactant's coverage, and a landing's is for one site at its dose's pressure. The bonds and the prefactor are rev-vdW-DF2's, and the prefactor goes with the electronic barrier at 300 °C. The lists of fastest steps rank only scissions, chosen transfers and desorption, and not additions or most other reverse steps, which may be faster.", "cycle": {"simulation": "rev-vdW-DF2's at 375 °C", "outcome": "self-limited growth", "its last cycle's balance for each Cu atom, to two figures, without traces but with side reactions, which an endless supply of gas can make huge": "Cu(P(CH3)3)Cp(g) + 2000 chd(g) → Cu(s) + 0.59 cyclo[CH2CH2CH2CH2CHCH](g) + 2000 C6H6(g) + CpH(g) + P(CH3)3(g) + 2000 H2(g)", "route": "One closed route along that cycle's net flows, for one unit of Cu. Others run beside it, so its net reaction needn't be the balance.", "net": {"reaction": "Cu(P(CH3)3)Cp(g) + 1/2 chd(g) → Cu(s) + 1/2 C6H6(g) + CpH(g) + P(CH3)3(g)", "agreement": "The functionals agree on the sign at 300 °C, where they differ by up to 0.12 eV, or 10% of its mean size.", "by_other_methods": {"about": "Enthalpy at 298 K, partly from measurement. The gases and the solid's free atoms are in each method, in Gaussians, with rev-vdW-DF2's vibrations. The atoms condense by their elements' measured enthalpies of sublimation (CRC Handbook, 2000), and a compound forms from its elements in rev-vdW-DF2. It has no spin–orbit coupling, whose lowering of a heavy atom would put deposition further downhill. No rate or simulation uses it. Against the tabulated enthalpies of 12 reductions of gaseous halides and oxides by H₂, the mean absolute error was 0.46 eV (20% of the mean size) in ωB97M-V, 0.55 (23%) in ωB97M(2) and 0.35 (15%) in CCSD(T). So ωB97M-V missed our pass mark (0.5 eV and 15%). On the 26 reactions by which the slabs' methods were checked, the mean absolute error was 0.72 eV (21% of the mean size) in ωB97M-V, 0.85 (25%) in ωB97M(2) and 0.32 (9.4%) in CCSD(T). On the 3 that burn ligands, the mean absolute error was 1.68 eV (2.7% of the mean size) in ωB97M-V, 1.68 (2.7%) in ωB97M(2) and 0.32 (2.1%) in CCSD(T) (on the 1 that gave a value). No scored case had Rh or Ir.", "enthalpy_at_25_°C_eV": {"CCSD(T)": 0.15, "ωB97M-V": -0.36, "ωB97M(2)": 0.16}}}, "doses": [{"dose": "Cu(P(CH3)3)Cp", "sum": "Cu(P(CH3)3)Cp(g) → Cu(s) + P(CH3)3(g) + (Cp)*", "steps": [{"step": "Cu(P(CH3)3)Cp(g) → Cu(P(CH3)3)(Cp)*", "rev-vdW-DF2": [-1.71, 0.0, 3.8, 3.7, 3.7], "r²SCAN+rVV10": [-2.17, 0.0, 3.8, 3.7, 3.7], "optB88-vdW": [-1.86, 0.0, 3.8, 3.7, 3.7], "RPBE": [0.12, 0.12, -2.1, -1.7, -1.4]}, {"step": "Cu(P(CH3)3)(Cp)* → Cu(P(CH3)3)* + (Cp)*", "note": "Its lowest proposed path had no saddle. Any further barrier is the height of a pose on that path over the lowest one.", "rev-vdW-DF2": [-0.26, 0.03, 11.6, 11.7, 11.7], "r²SCAN+rVV10": [-0.29, 0.0, 12.2, 12.2, 12.1], "optB88-vdW": [-0.21, 0.09, 11.0, 11.2, 11.3], "RPBE": [-0.36, 0.08, 11.2, 11.3, 11.4], "log10_prefactor": 12.0}, {"step": "Cu(P(CH3)3)* → Cu* + P(CH3)3*", "rev-vdW-DF2": [0.17, 0.7, 5.1, 6.4, 7.3], "r²SCAN+rVV10": [0.14, 0.63, 5.8, 6.9, 7.7], "optB88-vdW": [0.17, 0.71, 5.0, 6.3, 7.2], "RPBE": [0.54, 1.05, 1.4, 3.3, 4.6], "bonds_at_the_saddle": "Cu–P 2.43 Å", "log10_prefactor": 12.5}, {"step": "P(CH3)3* → P(CH3)3(g)", "rev-vdW-DF2": [1.46, 1.46, 1.7, 4.2, 6.0], "r²SCAN+rVV10": [1.77, 1.77, -1.5, 1.5, 3.7], "optB88-vdW": [1.51, 1.51, 1.2, 3.8, 5.6], "RPBE": [0.48, 0.48, 12.2, 12.8, 13.1], "log10_prefactor": 17.1}, {"step": "Cu* → Cu(s)"}]}, {"dose": "chd", "sum": "1/2 chd(g) + (Cp)* → 1/2 C6H6(g) + CpH(g)", "steps": [{"step": "chd(g) → chd*", "times": "1/2", "rev-vdW-DF2": [-0.69, 0.0, 5.0, 4.9, 4.9], "r²SCAN+rVV10": [-1.0, 0.0, 5.0, 4.9, 4.9], "optB88-vdW": [-0.75, 0.0, 5.0, 4.9, 4.9], "RPBE": [0.54, 0.54, -4.6, -3.4, -2.5]}, {"step": "chd* → cyclo[CH2CHCHCHCHCH]* + H*", "times": "1/2", "rev-vdW-DF2": [0.03, 0.7, 6.5, 7.5, 8.3], "r²SCAN+rVV10": [-0.22, 0.54, 8.2, 8.9, 9.4], "optB88-vdW": [0.16, 0.84, 4.9, 6.2, 7.2], "RPBE": [0.4, 1.06, 2.6, 4.3, 5.5], "bonds_at_the_saddle": "C–H 1.58 Å", "log10_prefactor": 13.7}, {"step": "cyclo[CH2CHCHCHCHCH]* → C6H6* + H*", "times": "1/2", "rev-vdW-DF2": [-0.51, 0.6, 9.1, 10.0, 10.7], "r²SCAN+rVV10": [-0.45, 0.74, 7.6, 8.8, 9.7], "optB88-vdW": [-0.63, 0.54, 9.8, 10.6, 11.2], "RPBE": [-0.89, 0.38, 11.4, 12.0, 12.3], "bonds_at_the_saddle": "C–H 1.39 Å", "log10_prefactor": 15.3}, {"step": "C6H6* → C6H6(g)", "times": "1/2", "rev-vdW-DF2": [0.57, 0.57, 9.5, 10.4, 11.0], "r²SCAN+rVV10": [0.81, 0.81, 6.9, 8.3, 9.2], "optB88-vdW": [0.68, 0.68, 8.4, 9.4, 10.2], "RPBE": [-0.47, 0.0, 13.0, 13.1, 13.1], "log10_prefactor": 15.4}, {"step": "(Cp)* + H* → CpH*", "rev-vdW-DF2": [0.39, 1.02, 2.5, 4.4, 5.7], "r²SCAN+rVV10": [0.57, 1.14, 1.2, 3.3, 4.8], "optB88-vdW": [0.33, 1.05, 2.2, 4.1, 5.5], "RPBE": [0.25, 1.02, 2.5, 4.4, 5.7], "bonds_at_the_saddle": "C–H 1.50 Å", "log10_prefactor": 13.3}, {"step": "CpH* → CpH(g)", "rev-vdW-DF2": [0.61, 0.61, 10.7, 11.7, 12.4], "r²SCAN+rVV10": [0.98, 0.98, 6.8, 8.4, 9.6], "optB88-vdW": [0.6, 0.6, 10.9, 11.8, 12.5], "RPBE": [-0.63, 0.0, 13.0, 13.1, 13.1], "log10_prefactor": 17.1}]}]}, "competing_reactions": {"fastest_steps_of_each_reactant_and_ligand": {"Cu(P(CH3)3)(Cp)*": [{"step": "Cu(P(CH3)3)(Cp)* → Cu(P(CH3)3)* + (Cp)*", "values": "as above"}, {"step": "Cu(P(CH3)3)(Cp)* → Cu(Cp)* + P(CH3)3*", "rev-vdW-DF2": [-0.28, 0.41, 7.3, 8.1, 8.7], "r²SCAN+rVV10": [-0.3, 0.43, 7.0, 7.9, 8.4], "optB88-vdW": [-0.25, 0.4, 7.4, 8.2, 8.7], "RPBE": [-0.58, 0.52, 6.2, 7.1, 7.8], "bonds_at_the_saddle": "Cu–P 2.50 Å", "log10_prefactor": 11.7}, {"step": "Cu(P(CH3)3)(Cp)* + H* → Cu(P(CH3)3)* + CpH*", "note": "Its top isn't a converged saddle, but is held where a learned potential's was.", "rev-vdW-DF2": [0.13, 0.69, 6.2, 7.5, 8.4], "r²SCAN+rVV10": [0.29, 0.81, 4.9, 6.4, 7.5], "optB88-vdW": [0.13, 0.73, 5.8, 7.2, 8.1], "RPBE": [-0.1, 0.68, 6.4, 7.6, 8.5], "log10_prefactor": 13.6}, {"step": "Cu(P(CH3)3)(Cp)* → Cu(P(CH3)3)Cp(g)", "rev-vdW-DF2": [1.71, 1.71, -0.7, 2.4, 4.6], "r²SCAN+rVV10": [2.17, 2.17, -5.5, -1.6, 1.2], "optB88-vdW": [1.86, 1.86, -2.2, 1.1, 3.5], "RPBE": [-0.12, 0.0, 13.0, 13.1, 13.1], "log10_prefactor": 17.5}], "chd*": [{"step": "chd* → chd(g)", "rev-vdW-DF2": [0.69, 0.69, 9.4, 10.6, 11.4], "r²SCAN+rVV10": [1.0, 1.0, 6.2, 7.9, 9.1], "optB88-vdW": [0.75, 0.75, 8.8, 10.1, 10.9], "RPBE": [-0.54, 0.0, 13.0, 13.1, 13.1], "log10_prefactor": 16.7}, {"step": "chd* → cyclo[CH2CHCHCHCHCH]* + H*", "values": "as above"}], "P(CH3)3*": [{"step": "P(CH3)3* → P(CH3)3(g)", "values": "as above"}, {"step": "P(CH3)3* → P(CH3)2* + CH3*", "rev-vdW-DF2": [0.85, 1.66, -4.4, -1.4, 0.7], "r²SCAN+rVV10": [0.63, 1.66, -4.4, -1.4, 0.8], "optB88-vdW": [0.95, 1.71, -4.9, -1.8, 0.4], "RPBE": [1.01, 1.84, -6.2, -2.9, -0.5], "bonds_at_the_saddle": "C–P 2.58 Å", "log10_prefactor": 13.3}], "(Cp)*": [{"step": "(Cp)* → cyclo[CCHCHCHCH]* + H*", "rev-vdW-DF2": [1.16, 1.86, -5.2, -2.1, 0.2], "r²SCAN+rVV10": [1.08, 1.89, -5.5, -2.3, 0.0], "optB88-vdW": [1.2, 1.93, -5.9, -2.6, -0.3], "RPBE": [1.2, 1.89, -5.5, -2.3, 0.0], "bonds_at_the_saddle": "C–H 1.81 Å", "log10_prefactor": 14.3}, {"step": "(Cp)* → CHCHCHCHCH*", "rev-vdW-DF2": [1.5, 1.93, -7.5, -4.0, -1.6], "r²SCAN+rVV10": [1.31, 1.86, -6.7, -3.4, -1.1], "optB88-vdW": [1.56, 2.01, -8.3, -4.7, -2.2], "RPBE": [1.61, 2.07, -9.0, -5.3, -2.7], "bonds_at_the_saddle": "C–C 2.40 Å", "log10_prefactor": 12.9}]}, "the_precursor_alone": {"about": "One dose and purge of the precursor on the clean face at 400 °C, in rev-vdW-DF2's simulation.", "gases_given_off_less_taken_up_per_nm2": {"Cu(P(CH3)3)Cp(g)": -4.4, "P(CH3)3(g)": 4.4, "CpH(g)": 1.5, "C2H2(g)": 0.018}, "left_on_each_nm2": {"(Cp)*": 1.7, "cyclo[CCHCHCHCH]*": 0.53, "Cu(cyclo[CCHCHCHCH])*": 0.43, "CHCCHCHC*": 0.19, "C2*": 0.088}, "one_of_its_routes": "Cu(P(CH3)3)Cp(g) → Cu(s) + P(CH3)3(g) + (Cp)*", "steps": [{"step": "Cu(P(CH3)3)Cp(g) → Cu(P(CH3)3)(Cp)*", "values": "as above"}, {"step": "Cu(P(CH3)3)(Cp)* → Cu(P(CH3)3)* + (Cp)*", "values": "as above"}, {"step": "Cu(P(CH3)3)* → Cu* + P(CH3)3*", "values": "as above"}, {"step": "P(CH3)3* → P(CH3)3(g)", "values": "as above"}, {"step": "Cu* → Cu(s)", "values": "as above"}]}, "by_thermodynamics": {"about": "Each reactant's most favourable overall reaction by itself or with the film, whatever its rate, among the calculated solids and this network's gases, by rev-vdW-DF2's free energy at 300 °C.", "Cu(P(CH3)3)Cp": {"reaction": "2 Cu(s) + Cu(P(CH3)3)Cp(g) → Cu3P(s) + 9/2 C(s) + 7/2 CH4(g)", "agreement": "The functionals agree on the sign at 300 °C, where they differ by up to 0.92 eV, or 18% of its mean size."}, "chd": {"reaction": "chd(g) → 4 C(s) + 2 CH4(g)", "agreement": "The functionals agree on the sign at 300 °C, where they differ by up to 0.63 eV, or 20% of its mean size."}}, "decomposition_in_the_gas": {"method": "Single points in Gaussian bases in our DFT code, on PBE0-D3(BJ) structures, for the single steps that a search with the learned potential OrbMol-v2 found likeliest. Saddles have transition-state theory's rates, and bonds that break without one a ceiling, from rejoining at every collision. The rates are for 10 Pa of the vapour in 100 Pa of N2, and are forward ones alone, so less is lost where the products rejoin. Surfaces, chains and routes of several steps aren't counted, and can be far faster. Against 5 measured rates of silanes' and aluminium alkyls' eliminations at high pressure, the rates were off by a mean factor of 18.1 in ωB97M-V, 19.8 in PBE0-D3(BJ) and 86.0 in r²SCAN-D4. As free-energy barriers, in ωB97M-V, 8 differences between them of over 0.2 eV (0.68 on average) were 29% off, and 100% had the right sign. So ωB97M-V missed our pass mark (tenfold, with differences under 50% off and 85% right in sign). No transition metal's rate was checked, nor the slowing at low pressure. These rates aren't in the simulation.", "Cu(P(CH3)3)Cp": {"fastest_at_400_°C": "Cu(P(CH3)3)Cp → CuCp + P(CH3)3", "doubts": ["Some of these results are doubtful; see the notes after them."], "log10 of a ceiling on the calculated channels' forward rate per second at 200, 300 and 400 °C": {"ωB97M-V": [-5.2, -1.2, 1.6], "PBE0-D3(BJ)": [-7.0, -2.7, 0.3], "r²SCAN-D4": [-10.7, -5.7, -2.3], "ωB97M(2)": [-9.4, -4.7, -1.4], "CCSD(T)": [-8.1, -3.6, -0.4]}, "notes_on_the_results": {"doubts": ["ωB97M-V's energy of Cu(P(CH3)3)Cp → CuCp + P(CH3)3 is 26 kJ/mol below CCSD(T)'s 240 (both electronic), so the main value is unsure."]}}, "chd": {"fastest_at_400_°C": "chd → cyclo[CH2CHCHCHCHCH] + H", "doubts": ["A molecule with a ring or a multiple bond often falls apart fastest by a shift of hydrogen, a retro-ene step or its ring's opening, which the total lacks."], "log10 of a ceiling on the calculated channels' forward rate per second at 200, 300 and 400 °C": {"ωB97M-V": [-17.9, -11.9, -7.6], "PBE0-D3(BJ)": [-15.8, -10.2, -6.2], "r²SCAN-D4": [-14.8, -9.3, -5.4], "ωB97M(2)": [-18.4, -12.3, -7.9], "CCSD(T)": [-18.5, -12.3, -8.0]}}}}, "simulated_growth": {"about": "Simulated every 25 °C. Growth is the metal's atoms a nm² in the last cycle, and counts from 0.15. It's unlimited, as in chemical vapour deposition, if it's over 30 or if a dose of the precursor by itself still deposits over a quarter as much after 200 to 1,900 s of it, on the shared steps, which lack any traps or routes that this cycle's add. That deposit may then still be changing, by tenfold or more. What one reactant deposits otherwise is named at about that share, and etching is a net loss of the metal. Such rates assume an endless supply of gas. Self-limited growth needn't be saturated, since the cycle may clear the residues that stop a reactant by itself. A window is where growth is self-limited, the metal's share of the deposit is within 9 at.% of the film's, the precursor doesn't go on depositing with its residues, and no foreign solid is named. One is named only if it's favoured at the end of every dose (in unlimited growth, of the precursor's), among the elements and the incomplete set of compounds, nearly all binary, that were calculated. The face also has to hold over one atom a nm² of each of its foreign elements, even if only in whole ligands, so a solid may be favoured within a window too. Of several, the one that gains most for each of its atoms is named, though another may be more stable. All four functionals put every checked deposition from a halide, a carbonyl or RuO4 too far uphill, by about half of its enthalpy's mean size, so a lack of growth, or etching, may be false even where they agree.", "doubt": "As the precursor lands, a ligand already lets go of much of its hold on the metal, so its binding includes that, and its first barriers aren't those of the whole molecule. Whether a search finds such a form is partly chance, and can make similar precursors' binding differ by over 2 eV. The precursor's carbon has no sink in the model's main runs, so any that stays shuts the face, and limits the growth by assumption. A lack of deposition by the precursor alone, or a window's upper end, is therefore no sign that it's stable. In the other limit, if its carbon can also become graphite with no barrier, which may be too easy, the precursor alone first goes on depositing at 400 °C in rev-vdW-DF2. Only bare C atoms and chains become graphite, so any other fragments can jam the face, and delay that by over 100 K.", "rev-vdW-DF2": {"outcomes": {"50 to 175 °C": "no growth of Cu", "200 to 325 °C": "no growth of Cu, with solid C favoured", "350 to 525 °C": "self-limited growth", "550 to 650 °C": "no growth of Cu, with solid C favoured"}, "°C": [100, 150, 200, 250, 300, 350, 400], "Cu in a cycle": [0, 0, 0, 0, 0.0074, 3.5, 4.3], "Cu from the precursor alone, with no sink for its carbon": [0, 0, 0, 0, 0.016, 0.029, 0.028], "Cu from the precursor alone, if its residues can form solids, and its carbon graphite, with no barrier": [0, 0, 0, 0, 0.016, 0.028, 0.22], "C left in broken ligands by its first dose": [0, 0, 0, 0.043, 0.81, 3.0, 6.0], "at_325_°C_where_the_cycles_give_no_growth": {"left_on_each_nm2": {"Cu(cyclo[CCHCHCHCH])*": 2.4, "CHCCHCHC*": 0.75, "cyclo[CCHCHCHCH]*": 0.4, "(Cp)*": 0.21}, "most_limiting_step": "None was confirmed. Making (Cp)* + H* → CpH* ten times faster both ways raises the growth a few cycles later from 0.0096 to 0.047, the most of 8 tried that pile up no residue, but that gain fades. Over the last 20 of 200 more cycles the mean growth is 0.0036 with that haste, and 0.0033 without. No other step was followed so long."}}, "r²SCAN+rVV10": {"outcomes": {"50 to 175 °C": "no growth of Cu", "200 to 275 °C": "no growth of Cu, with solid C favoured", "300 to 650 °C": "self-limited growth"}, "°C": [100, 150, 200, 250, 300, 350, 400], "Cu in a cycle": [0, 0, 0, 0.0078, 3.3, 3.7, 4.8], "Cu from the precursor alone, with no sink for its carbon": [0, 0, 0, 0, 0.015, 0.024, 0.027], "Cu from the precursor alone, if its residues can form solids, and its carbon graphite, with no barrier": [0, 0, 0, 0, 0.016, 0.02, 0.65], "C left in broken ligands by its first dose": [0, 0, 0, 0.035, 0.71, 2.8, 5.6], "at_275_°C_where_the_cycles_give_no_growth": {"left_on_each_nm2": {"Cu(cyclo[CCHCHCHCH])*": 2.1, "(Cp)*": 1.5, "cyclo[CCHCHCHCH]*": 0.12, "CHCCHCHC*": 0.073}, "most_limiting_step": "chd* → cyclo[CH2CHCHCHCHCH]* + H*, in the dose and purge of chd. Its barrier on the bare face is 0.54 eV. Made ten times faster both ways, it raises the growth a few cycles later from 0.016 to 0.2, the most of 6 tried that pile up no residue. Over the last 20 of 200 more cycles the mean growth is 3.3 with that haste, and 0.006 without."}}, "optB88-vdW": {"outcomes": {"50 to 200 °C": "no growth of Cu", "225 to 400 °C": "no growth of Cu, with solid C favoured", "425 °C": "self-limited growth, with solid C favoured", "450 to 525 °C": "self-limited growth", "550 to 650 °C": "no growth of Cu, with solid C favoured"}, "°C": [100, 150, 200, 250, 300, 350, 400], "Cu in a cycle": [0, 0, 0, 0, 0, 0.012, 0], "Cu from the precursor alone, with no sink for its carbon": [0, 0, 0, 0, 0.0084, 0.028, 0.026], "Cu from the precursor alone, if its residues can form solids, and its carbon graphite, with no barrier": [0, 0, 0, 0, 0.0084, 0.024, 0.15], "still_changing_in_the_last_cycle": "375 to 400 °C", "earlier_cycles_that_did_grow_where_the_last_doesn't,_if_ten_or_more": {"375 °C": 10, "400 °C": 23}, "C left in broken ligands by its first dose": [0, 0, 0, 0.014, 0.3, 2.2, 5.8], "at_400_°C_where_the_cycles_give_no_growth": {"left_on_each_nm2": {"CCHCHCC*": 3.2, "C2*": 0.2, "CHCHCC*": 0.062}, "most_limiting_step": "None was found within a few cycles, but making (Cp)* + H* → CpH* ten times faster both ways helps later. Over the last 20 of 200 more cycles the mean growth is 7.8e-06 with that haste, and 3.9e-06 without. No other step was followed so long."}}, "RPBE": {"outcomes": {"50 to 425 °C": "no growth of Cu", "450 to 650 °C": "no growth of Cu, with solid C favoured"}, "°C": [100, 150, 200, 250, 300, 350, 400], "Cu in a cycle": [0, 0, 0, 0, 0, 0, 0], "Cu from the precursor alone, with no sink for its carbon": [0, 0, 0, 0, 0, 0, 0], "Cu from the precursor alone, if its residues can form solids, and its carbon graphite, with no barrier": [0, 0, 0, 0, 0, 0, 0], "still_changing_in_the_last_cycle": "550 and 600 °C", "C left in broken ligands by its first dose": [0, 0, 0, 0, 0, 0, 0], "at_400_°C_where_the_cycles_give_no_growth": {"left_on_each_nm2": {"CCHCHCC*": 0.054}, "most_limiting_step": "(Cp)* + H* → CpH*, in the dose and purge of chd. Its barrier on the bare face is 1.02 eV. Made ten times faster both ways, it raises the growth a few cycles later from 0.0022 to 0.0046, the most of 8 tried that pile up no residue. Over the last 20 of 200 more cycles the mean growth is 0.0039 with that haste, and 0.0021 without."}}, "rev-vdW-DF2, if every adsorbate crowds every other": {"50 to 200 °C": "no growth of Cu", "225 to 350 °C": "no growth of Cu, with solid C favoured", "375 to 550 °C": "self-limited growth", "575 to 650 °C": "no growth of Cu, with solid C favoured"}}, "one_simulated_cycle": {"about": "Cycle 100 of rev-vdW-DF2's simulation at 375 °C, on each nm². Only the largest amounts are given.", "doses": [{"dose": "Cu(P(CH3)3)Cp", "gases_given_off_less_taken_up": {"Cu(P(CH3)3)Cp(g)": -3.9, "P(CH3)3(g)": 3.9, "CpH(g)": 1.0}, "left_after_its_purge": {"(Cp)*": 2.0, "cyclo[CCHCHCHCH]*": 0.4, "Cu(cyclo[CCHCHCHCH])*": 0.39, "CHCCHCHC*": 0.085, "CCHCHCC*": 0.052}}, {"dose": "chd", "gases_given_off_less_taken_up": {"chd(g)": -7700, "C6H6(g)": 7700, "H2(g)": 7700, "CpH(g)": 2.8, "cyclo[CH2CH2CH2CH2CHCH](g)": 2.3, "C2H2(g)": 0.0052}, "left_after_its_purge": {}}]}, "simulated_window_up_to_400_°C": {"rev-vdW-DF2": "350 to 400 °C", "r²SCAN+rVV10": "300 to 400 °C", "optB88-vdW": "none", "RPBE": "none", "agreement": "The functionals disagree on whether there is one.", "rev-vdW-DF2, if every adsorbate crowds every other": "375 to 400 °C", "what the precursor's own deposition leaves of each window if its carbon can also become graphite with no barrier": {"rev-vdW-DF2": "350 to 400 °C", "r²SCAN+rVV10": "300 to 400 °C"}, "caveat": "Within rev-vdW-DF2's window, a long dose of the precursor by itself favours solid C. It might go on decomposing on that solid, which the model can't show, so a real window may end far lower.", "solids_within_a_cycle": "At 375 °C rev-vdW-DF2 favours solid C after Cu(P(CH3)3)Cp, by 1.43 eV an atom. The model keeps such atoms on top, for another dose to remove, so a real film may be less pure, or that solid."}}